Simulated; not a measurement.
{"formula": "LiTlNpF6", "space_group": "P-31c", "property": "effective masses", "method": {"name": "r²SCAN without spin–orbit coupling or phonons, as the bare bands' conductivity masses, averaged over each edge's carriers at 300 K", "program": "The DFT code and BoltzTraP2 26.3.1"}, "notes": ["A carrier's mass is the harmonic mean over directions.", "The distance to the next band is the least at one k-point, among the states within 0.1 eV of the edge.", "The masses are averaged over magnetic domains.", "The moments are held in their order, which a real crystal may have lost at 300 K. Another order, even of nearly the same energy, can halve or double a heavy mass.", "Values are capped at 50 mₑ. A heavier mass is only rough, and the interpolation's noise can make it far too light.", "In reality an actinide's 5f bands are much changed by spin–orbit coupling and by correlation, which are left out, so the figures for any edge that is made of them are only a rough guide.", "The remaining notes are on the crystal's structure and ground state.", "A partly filled 5f shell has several states in r²SCAN, and a calculation can end in one that is up to 0.1 eV per atom above the lowest, with another gap and another ranking of the magnetic orders.", "The ground state's moments on neptunium are the spins alone, without the orbital moments that spin–orbit coupling brings. The real moments on neptunium, and their order, may be quite different, or they may vanish.", "r²SCAN puts the filled 5f levels of neptunium too high and the empty ones too low, so the real gap may be much wider than r²SCAN's, as it was by 1.5 to 2 eV in our tests of three dioxides.", "With spin–orbit coupling a gap in r²SCAN is usually too narrow, so it needn't be nearer the real one than the gap without.", "r²SCAN can choose the wrong magnetic order, or give one to a crystal that really has none."], "caution": "Some of these results are doubtful; see the notes after them.", "values": {"electron_mass_mₑ": "over 50", "electron_masses_by_direction_mₑ": {"in the ab plane": "over 50", "along c": "over 50"}, "electron_density_of_states_mass_mₑ": 36, "effective_density_of_conduction_states_at_300_K_per_cm3": 5.3e+21, "distance_to_the_next_conduction_band_of_its_spin_eV": 0.0, "hole_mass_mₑ": "over 50", "hole_masses_by_direction_mₑ": {"in the ab plane": "over 50", "along c": "over 50"}, "hole_density_of_states_mass_mₑ": 34, "effective_density_of_valence_states_at_300_K_per_cm3": 4.9e+21, "distance_to_the_next_valence_band_of_its_spin_eV": 0.0}, "structure": {"cell": {"a": 5.611, "c": 12.066}, "sites": [["Li", "2c", "1/3", "2/3", 0.25], ["Tl", "2b", 0, 0, 0], ["Np", "2d", "2/3", "1/3", 0.25], ["F", "12i", 0.0152, 0.3802, 0.1543]], "relaxed_in": "r²SCAN", "starting_structure": "a calculated one from the Alexandria database"}, "ground_state": {"method": "r²SCAN", "program": "dft", "energy_above_hull_meV_per_atom": 82, "magnetic_order": "antiferromagnetic"}, "notes_on_the_results": {"notes": ["Electrons: 4900 mₑ in the ab plane and 31000 along c, with a harmonic mean of 6800. Their density-of-states mass, with all bands and valleys, is 35.6 mₑ. Two bands of one spin meet at the edge, to within 5 meV.", "Holes: 840 mₑ in the ab plane and 470 along c, with a harmonic mean of 670. Their density-of-states mass, with all bands and valleys, is 33.7 mₑ. At the edge's own wavevector, the next band of its spin lies 0.02 eV lower. Among the states within 0.1 eV of the edge, that vertical distance falls to zero.", "The gap of these bands, 2.04 eV, is well under HSE06's, 4.17, so their edges may be other states than the real ones, or have other shapes.", "The magnetic cell is twice as large as the crystal's primitive cell. That folds the bands, so the next band can be the same one, brought from another wavevector.", "The remaining notes are on the crystal's structure and ground state.", "The ground state's band edges weren't searched for again with spin–orbit coupling, so its gap with that may be too wide."], "on_the_method": {"known_error": "We have no test on magnets or on bands as narrow as its electrons' and holes', whose masses depend strongly on the functional, and whose real carriers often hop as small polarons."}}, "run_times": {"this_property": ["r²SCAN single point with band energies, 4 runs (36 atoms, 72 k-points, spin-polarised): from 7.9 min (bands at 50 k-points) to 16 min (bands at 320 k-points) on 32 vCPUs (Intel Xeon), summing to 43 min.", "BoltzTraP2, band interpolation and Boltzmann transport (36 atoms, 32 bands, 50 irreducible k-points): 5 s on 4 vCPUs (AMD EPYC).", "Together these used 23 vCPU-hours."]}}